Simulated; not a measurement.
{"material": "amorphous Zr₀.₉Dy₀.₁O₁.₉₅ on GaN", "family": "amorphous insulators on GaN and silicon carbide", "design": {"channel": "GaN", "host": "Zr", "guest": "Dy", "share": 0.1, "nitrogen": 0}, "what": "one periodic stack of amorphous Zr₀.₉Dy₀.₁O₁.₉₅ and GaN(0001), with two interfaces", "formula": "Dy4Ga120Zr32H18N120O79", "method": "Quenched from the melt with the learned potential PET-MAD, and partly relaxed in r²SCAN (our DFT code) with the channel's inner planes held. The barriers use this stack's line-up, HSE06 edges for the channel, and dielectric-dependent PBE0 edges for the vibrating glass. The channel is two mirrored halves, whose backs are capped with hydrogen and face each other across a gap.", "check_against_measurements": {"summary": "Barriers for holes were compared with 18 photoemission values from three groups, mostly of simple oxides on GaN. A change of insulator within one group's values was 0.63 eV off, against 1.03 eV for predicting no change, but among the metal oxides alone it was hardly better than predicting no change. Barriers for electrons failed the same check (1.6 eV off, no better than no change), and oxynitrides, the interface's own dipole and the other properties are unchecked.", "properties": {"barrier for holes": {"bar": "missed, with an error in a change of 0.63 eV, where 0.5 was allowed and predicting no change gives 1.03", "least_change_taken_as_resolved": "0.65 eV"}}, "failed": {"barrier for electrons": "an error in a change of 1.63 eV, against a bar of 0.50 and 1.60 for predicting no change"}}, "known_limit": "Against 12 measured cases on GaN and SiC, ten of this method's conduction edges were within about 0.8 eV, as often high as low. MgO's was about 3 eV too low, and that of an oxide of Al and Ti 1.5 eV too high. So a change in the barrier for electrons between insulators was no better than predicting none. Where our DFT code holds a lanthanide's 4f shell in the core, it uses pslibrary's PAW files with an added f projector. That projector was set by agreement with VASP, so a repeat in VASP isn't wholly independent.", "caveats": ["The learned potential treated Dy as Y. DFT has Dy with its 4f shell in the core, so the edges leave out any 4f levels.", "By our own rule, a cell is partly crystallised if its cations' strongest Bragg peak is over half a perfect crystal's. Glassy ones have 0.15 to 0.4 of it, and some lie between.", "The hybrid's gaps of these glasses can miss those of real films by about 2 eV either way. Silica's is 9.9 eV against a measured 8.9 (Afanas'ev and Stesmans, 2000), and MgO's barriers on GaN are 2.3 eV for holes and 0.1 for electrons, against a measured 1.2 and 2.8 (Supardan and colleagues, 2019)."], "against_photoemission": "This very pair wasn't compared. In the check's ZrO₂ on GaN, the insulator's conduction edge over the channel's valence edge is 0.32 eV below one group's measured value, and the barrier for holes is 0.75 eV above one group's measured value. This design may miss by another amount.", "quench_ps": 13.8, "partly_crystallised": false, "strongest_bragg_peak_of_the_cations": 0.336, "barriers_ev": {"electrons": 1.503, "holes": 0.841}, "r2scan_gap_at_one_k_point_ev": 2.369, "largest_force_left_ev_angstrom": 0.042, "structure_from_learned_potential": {"lattice_angstrom": [[9.567, 5.524, 0.0], [-9.567, 5.524, 0.0], [0.0, 0.0, 44.848]], "sites_fractional": [["Ga", 0.9951, 0.4939, 0.6273], ["Ga", 0.1668, 0.835, 0.6258], ["Ga", 0.9996, 0.9988, 0.6275], ["Ga", 0.1648, 0.3301, 0.6264], ["Ga", 0.3297, 0.6597, 0.6266], ["Ga", 0.3328, 0.1705, 0.6266], ["Ga", 0.5013, 0.5008, 0.6239], ["Ga", 0.6689, 0.8311, 0.6246], ["Ga", 0.4996, 0.9989, 0.6176], ["Ga", 0.6637, 0.3302, 0.624], ["Ga", 0.8389, 0.6669, 0.6274], ["Ga", 0.8351, 0.1652, 0.6246], ["N", 0.1642, 0.6636, 0.613], ["N", 0.335, 0.0042, 0.6112], ["N", 0.1645, 0.164, 0.6118], ["N", 0.3317, 0.4961, 0.611], ["N", 0.4977, 0.8291, 0.6118], ["N", 0.499, 0.3328, 0.6106], ["N", 0.6712, 0.6663, 0.6112], ["N", 0.8336, 0.9981, 0.6112], ["N", 0.6679, 0.165, 0.6101], ["N", 0.8321, 0.497, 0.6117], ["N", 0.0007, 0.8354, 0.6113], ["N", 0.9999, 0.3316, 0.6111], ["Ga", 0.1659, 0.6659, 0.5687], ["Ga", 0.3314, 0.0008, 0.567], ["Ga", 0.1658, 0.1662, 0.5683], ["Ga", 0.3325, 0.4987, 0.5677], ["Ga", 0.4996, 0.8306, 0.567], ["Ga", 0.4994, 0.333, 0.5674], ["Ga", 0.6682, 0.6663, 0.5678], ["Ga", 0.8345, 1.0, 0.5678], ["Ga", 0.6686, 0.1681, 0.5664], ["Ga", 0.8341, 0.5006, 0.5682], ["Ga", 0.9995, 0.8339, 0.5682], ["Ga", 0.0007, 0.3338, 0.5678], ["N", 0.0, 0.5, 0.5534], ["N", 0.1667, 0.8333, 0.5534], ["N", 0.0, 0.0, 0.5534], ["N", 0.1667, 0.3333, 0.5534], ["N", 0.3333, 0.6667, 0.5534], ["N", 0.3333, 0.1667, 0.5534], ["N", 0.5, 0.5, 0.5534], ["N", 0.6667, 0.8333, 0.5534], ["N", 0.5, 0.0, 0.5534], ["N", 0.6667, 0.3333, 0.5534], ["N", 0.8333, 0.6667, 0.5534], ["N", 0.8333, 0.1667, 0.5534], ["Ga", 0.0, 0.5, 0.5098], ["Ga", 0.1667, 0.8333, 0.5098], ["Ga", 0.0, 0.0, 0.5098], ["Ga", 0.1667, 0.3333, 0.5098], ["Ga", 0.3333, 0.6667, 0.5098], ["Ga", 0.3333, 0.1667, 0.5098], ["Ga", 0.5, 0.5, 0.5098], ["Ga", 0.6667, 0.8333, 0.5098], ["Ga", 0.5, 0.0, 0.5098], ["Ga", 0.6667, 0.3333, 0.5098], ["Ga", 0.8333, 0.6667, 0.5098], ["Ga", 0.8333, 0.1667, 0.5098], ["N", 0.1667, 0.6667, 0.4955], ["N", 0.3333, 1.0, 0.4955], ["N", 0.1667, 0.1667, 0.4955], ["N", 0.3333, 0.5, 0.4955], ["N", 0.5, 0.8333, 0.4955], ["N", 0.5, 0.3333, 0.4955], ["N", 0.6667, 0.6667, 0.4955], ["N", 0.8333, 1.0, 0.4955], ["N", 0.6667, 0.1667, 0.4955], ["N", 0.8333, 0.5, 0.4955], ["N", 0.0, 0.8333, 0.4955], ["N", 1.0, 0.3333, 0.4955], ["Ga", 0.1667, 0.6667, 0.4519], ["Ga", 0.3333, 1.0, 0.4519], ["Ga", 0.1667, 0.1667, 0.4519], ["Ga", 0.3333, 0.5, 0.4519], ["Ga", 0.5, 0.8333, 0.4519], ["Ga", 0.5, 0.3333, 0.4519], ["Ga", 0.6667, 0.6667, 0.4519], ["Ga", 0.8333, 1.0, 0.4519], ["Ga", 0.6667, 0.1667, 0.4519], ["Ga", 0.8333, 0.5, 0.4519], ["Ga", 0.0, 0.8333, 0.4519], ["Ga", 1.0, 0.3333, 0.4519], ["N", 0.0, 0.5, 0.4376], ["N", 0.1667, 0.8333, 0.4376], ["N", 0.0, 0.0, 0.4376], ["N", 0.1667, 0.3333, 0.4376], ["N", 0.3333, 0.6667, 0.4376], ["N", 0.3333, 0.1667, 0.4376], ["N", 0.5, 0.5, 0.4376], ["N", 0.6667, 0.8333, 0.4376], ["N", 0.5, 0.0, 0.4376], ["N", 0.6667, 0.3333, 0.4376], ["N", 0.8333, 0.6667, 0.4376], ["N", 0.8333, 0.1667, 0.4376], ["Ga", 0.0, 0.5, 0.394], ["Ga", 0.1667, 0.8333, 0.394], ["Ga", 0.0, 0.0, 0.394], ["Ga", 0.1667, 0.3333, 0.394], ["Ga", 0.3333, 0.6667, 0.394], ["Ga", 0.3333, 0.1667, 0.394], ["Ga", 0.5, 0.5, 0.394], ["Ga", 0.6667, 0.8333, 0.394], ["Ga", 0.5, 0.0, 0.394], ["Ga", 0.6667, 0.3333, 0.394], ["Ga", 0.8333, 0.6667, 0.394], ["Ga", 0.8333, 0.1667, 0.394], ["N", 0.1667, 0.6667, 0.3797], ["N", 0.3333, 1.0, 0.3797], ["N", 0.1667, 0.1667, 0.3797], ["N", 0.3333, 0.5, 0.3797], ["N", 0.5, 0.8333, 0.3797], ["N", 0.5, 0.3333, 0.3797], ["N", 0.6667, 0.6667, 0.3797], ["N", 0.8333, 1.0, 0.3797], ["N", 0.6667, 0.1667, 0.3797], ["N", 0.8333, 0.5, 0.3797], ["N", 0.0, 0.8333, 0.3797], ["N", 1.0, 0.3333, 0.3797], ["H", 0.3333, 1.0, 0.357], ["H", 0.1667, 0.1667, 0.357], ["H", 0.3333, 0.5, 0.357], ["H", 0.5, 0.8333, 0.357], ["H", 0.6667, 0.6667, 0.357], ["H", 0.6667, 0.1667, 0.357], ["H", 0.8333, 0.5, 0.357], ["H", 0.0, 0.8333, 0.357], ["H", 1.0, 0.3333, 0.357], ["Ga", 0.002, 0.495, 0.0053], ["Ga", 0.1732, 0.834, 0.0025], ["Ga", 0.0014, 0.9993, 0.0013], ["Ga", 0.1663, 0.3397, 0.9993], ["Ga", 0.3405, 0.6652, 0.9982], ["Ga", 0.333, 0.1699, 0.9999], ["Ga", 0.5021, 0.5007, 0.0015], ["Ga", 0.6707, 0.8336, 0.998], ["Ga", 0.5017, 0.0017, 0.9987], ["Ga", 0.6611, 0.3345, 0.9992], ["Ga", 0.8398, 0.6678, 0.9992], ["Ga", 0.8309, 0.1618, 0.0005], ["N", 0.1708, 0.6629, 0.0139], ["N", 0.3374, 0.0044, 0.0145], ["N", 0.1649, 0.1708, 0.0136], ["N", 0.3355, 0.5011, 0.0148], ["N", 0.5047, 0.8359, 0.0133], ["N", 0.4992, 0.334, 0.0156], ["N", 0.6733, 0.6687, 0.0136], ["N", 0.8337, 0.9973, 0.0147], ["N", 0.6666, 0.1695, 0.0134], ["N", 0.8342, 0.4979, 0.0136], ["N", 0.0044, 0.8331, 0.0149], ["N", 0.9944, 0.3268, 0.0157], ["Ga", 0.1686, 0.6668, 0.0583], ["Ga", 0.3352, 0.0018, 0.0579], ["Ga", 0.1668, 0.1676, 0.0575], ["Ga", 0.3336, 0.5004, 0.0579], ["Ga", 0.5013, 0.834, 0.057], ["Ga", 0.4998, 0.3333, 0.0583], ["Ga", 0.6678, 0.6677, 0.0574], ["Ga", 0.8328, 0.9989, 0.0579], ["Ga", 0.6663, 0.167, 0.0572], ["Ga", 0.832, 0.4996, 0.058], ["Ga", 0.0001, 0.8331, 0.0582], ["Ga", 0.9993, 0.3312, 0.0589], ["N", 0.0, 0.5, 0.0722], ["N", 0.1667, 0.8333, 0.0722], ["N", 0.0, 0.0, 0.0722], ["N", 0.1667, 0.3333, 0.0722], ["N", 0.3333, 0.6667, 0.0722], ["N", 0.3333, 0.1667, 0.0722], ["N", 0.5, 0.5, 0.0722], ["N", 0.6667, 0.8333, 0.0722], ["N", 0.5, 0.0, 0.0722], ["N", 0.6667, 0.3333, 0.0722], ["N", 0.8333, 0.6667, 0.0722], ["N", 0.8333, 0.1667, 0.0722], ["Ga", 0.0, 0.5, 0.1158], ["Ga", 0.1667, 0.8333, 0.1158], ["Ga", 0.0, 0.0, 0.1158], ["Ga", 0.1667, 0.3333, 0.1158], ["Ga", 0.3333, 0.6667, 0.1158], ["Ga", 0.3333, 0.1667, 0.1158], ["Ga", 0.5, 0.5, 0.1158], ["Ga", 0.6667, 0.8333, 0.1158], ["Ga", 0.5, 0.0, 0.1158], ["Ga", 0.6667, 0.3333, 0.1158], ["Ga", 0.8333, 0.6667, 0.1158], ["Ga", 0.8333, 0.1667, 0.1158], ["N", 0.1667, 0.6667, 0.1301], ["N", 0.3333, 1.0, 0.1301], ["N", 0.1667, 0.1667, 0.1301], ["N", 0.3333, 0.5, 0.1301], ["N", 0.5, 0.8333, 0.1301], ["N", 0.5, 0.3333, 0.1301], ["N", 0.6667, 0.6667, 0.1301], ["N", 0.8333, 1.0, 0.1301], ["N", 0.6667, 0.1667, 0.1301], ["N", 0.8333, 0.5, 0.1301], ["N", 0.0, 0.8333, 0.1301], ["N", 1.0, 0.3333, 0.1301], ["Ga", 0.1667, 0.6667, 0.1737], ["Ga", 0.3333, 1.0, 0.1737], ["Ga", 0.1667, 0.1667, 0.1737], ["Ga", 0.3333, 0.5, 0.1737], ["Ga", 0.5, 0.8333, 0.1737], ["Ga", 0.5, 0.3333, 0.1737], ["Ga", 0.6667, 0.6667, 0.1737], ["Ga", 0.8333, 1.0, 0.1737], ["Ga", 0.6667, 0.1667, 0.1737], ["Ga", 0.8333, 0.5, 0.1737], ["Ga", 0.0, 0.8333, 0.1737], ["Ga", 1.0, 0.3333, 0.1737], ["N", 0.0, 0.5, 0.188], ["N", 0.1667, 0.8333, 0.188], ["N", 0.0, 0.0, 0.188], ["N", 0.1667, 0.3333, 0.188], ["N", 0.3333, 0.6667, 0.188], ["N", 0.3333, 0.1667, 0.188], ["N", 0.5, 0.5, 0.188], ["N", 0.6667, 0.8333, 0.188], ["N", 0.5, 0.0, 0.188], ["N", 0.6667, 0.3333, 0.188], ["N", 0.8333, 0.6667, 0.188], ["N", 0.8333, 0.1667, 0.188], ["Ga", 0.0, 0.5, 0.2316], ["Ga", 0.1667, 0.8333, 0.2316], ["Ga", 0.0, 0.0, 0.2316], ["Ga", 0.1667, 0.3333, 0.2316], ["Ga", 0.3333, 0.6667, 0.2316], ["Ga", 0.3333, 0.1667, 0.2316], ["Ga", 0.5, 0.5, 0.2316], ["Ga", 0.6667, 0.8333, 0.2316], ["Ga", 0.5, 0.0, 0.2316], ["Ga", 0.6667, 0.3333, 0.2316], ["Ga", 0.8333, 0.6667, 0.2316], ["Ga", 0.8333, 0.1667, 0.2316], ["N", 0.1667, 0.6667, 0.2459], ["N", 0.3333, 1.0, 0.2459], ["N", 0.1667, 0.1667, 0.2459], ["N", 0.3333, 0.5, 0.2459], ["N", 0.5, 0.8333, 0.2459], ["N", 0.5, 0.3333, 0.2459], ["N", 0.6667, 0.6667, 0.2459], ["N", 0.8333, 1.0, 0.2459], ["N", 0.6667, 0.1667, 0.2459], ["N", 0.8333, 0.5, 0.2459], ["N", 0.0, 0.8333, 0.2459], ["N", 1.0, 0.3333, 0.2459], ["H", 0.3333, 1.0, 0.2687], ["H", 0.1667, 0.1667, 0.2687], ["H", 0.3333, 0.5, 0.2687], ["H", 0.5, 0.8333, 0.2687], ["H", 0.6667, 0.6667, 0.2687], ["H", 0.6667, 0.1667, 0.2687], ["H", 0.8333, 0.5, 0.2687], ["H", 0.0, 0.8333, 0.2687], ["H", 1.0, 0.3333, 0.2687], ["Zr", 0.4496, 0.3353, 0.9307], ["Zr", 0.5668, 0.6277, 0.8258], ["O", 0.9617, 0.27, 0.8109], ["O", 0.1082, 0.6547, 0.7143], ["Zr", 0.0463, 0.8453, 0.9357], ["O", 0.5206, 0.5151, 0.6652], ["O", 0.4775, 0.4215, 0.8409], ["O", 0.8429, 0.5049, 0.775], ["Zr", 0.1612, 0.4421, 0.9207], ["Zr", 0.5097, 0.6679, 0.6932], ["Zr", 0.0646, 0.6342, 0.8763], ["O", 0.1536, 0.985, 0.7205], ["O", 0.34, 0.5684, 0.8154], ["Dy", 0.7248, 0.5628, 0.7475], ["Zr", 0.3678, 0.0954, 0.7533], ["O", 0.046, 0.2222, 0.9128], ["O", 0.5088, 0.7713, 0.8452], ["O", 0.1987, 0.7471, 0.7911], ["Zr", 0.5216, 0.3602, 0.6914], ["O", 0.4613, 0.2456, 0.7896], ["O", 0.381, 0.2343, 0.723], ["O", 0.8804, 0.6646, 0.9588], ["O", 0.8452, 0.4803, 0.8792], ["O", 0.3812, 0.6946, 0.958], ["Zr", 0.0371, 0.7768, 0.6952], ["O", 0.1931, 0.2956, 0.8482], ["O", 0.6712, 0.066, 0.8432], ["O", 0.8564, 0.3673, 0.9336], ["O", 0.9783, 0.451, 0.668], ["O", 0.7523, 0.0807, 0.9052], ["O", 0.6252, 0.535, 0.9094], ["O", 0.5871, 0.5904, 0.7841], ["Zr", 0.595, 0.1628, 0.807], ["O", 0.9684, 0.3564, 0.7208], ["O", 0.6009, 0.2933, 0.9051], ["O", 0.5714, 0.1461, 0.7595], ["O", 0.9685, 0.0813, 0.7231], ["O", 0.9498, 0.0332, 0.8542], ["O", 0.1219, 0.4743, 0.8735], ["Zr", 0.8351, 0.054, 0.8185], ["O", 0.718, 0.1077, 0.7168], ["Zr", 0.1568, 0.8793, 0.8155], ["Zr", 0.8542, 0.0051, 0.931], ["Zr", 0.3211, 0.2447, 0.8179], ["O", 0.7489, 0.8334, 0.831], ["O", 0.4419, 0.7659, 0.7724], ["O", 0.3126, 0.1822, 0.897], ["Zr", 0.8649, 0.8204, 0.8658], ["O", 0.1951, 0.837, 0.9619], ["O", 0.335, 0.6316, 0.6671], ["O", 0.6402, 0.2995, 0.6646], ["Zr", 0.5411, 0.6604, 0.9285], ["O", 0.0098, 0.7704, 0.8502], ["O", 0.8822, 0.6743, 0.6667], ["Zr", 0.2342, 0.6949, 0.7499], ["O", 0.9932, 0.9566, 0.9037], ["O", 0.2346, 0.3081, 0.7874], ["O", 0.8096, 0.1245, 0.9601], ["O", 0.9661, 0.7783, 0.7946], ["Zr", 0.6053, 0.9239, 0.8775], ["O", 0.201, 0.3349, 0.7234], ["Dy", 0.995, 0.9278, 0.7572], ["Zr", 0.3466, 0.8311, 0.9311], ["O", 0.3319, 0.1991, 0.9601], ["O", 0.9891, 0.9741, 0.9601], ["O", 0.7342, 0.6066, 0.8449], ["O", 0.6355, 0.8441, 0.7211], ["O", 0.9919, 0.0156, 0.6691], ["O", 0.8121, 0.1515, 0.6655], ["O", 0.4571, 0.761, 0.9053], ["Zr", 0.6774, 0.18, 0.9318], ["O", 0.5062, 0.0116, 0.9569], ["O", 0.142, 0.4075, 0.964], ["O", 0.1842, 0.8692, 0.6651], ["O", 0.0422, 0.5594, 0.831], ["O", 0.5314, 0.5281, 0.7211], ["O", 0.1648, 0.5018, 0.7679], ["Zr", 0.136, 0.4307, 0.8289], ["O", 0.2022, 0.0303, 0.7829], ["O", 0.6328, 0.3408, 0.9584], ["O", 0.1601, 0.6336, 0.9173], ["O", 0.3487, 0.4576, 0.9156], ["Zr", 0.1228, 0.1555, 0.881], ["O", 0.6889, 0.8278, 0.9558], ["Zr", 0.3463, 0.0339, 0.875], ["O", 0.4933, 0.1872, 0.8481], ["Zr", 0.3823, 0.7868, 0.8149], ["O", 0.371, 0.9162, 0.7385], ["O", 0.2673, 0.8268, 0.8515], ["O", 0.1539, 0.3236, 0.6678], ["Zr", 0.5753, 0.9642, 0.7487], ["O", 0.2156, 0.8925, 0.907], ["Zr", 0.7929, 0.5044, 0.9245], ["Zr", 0.7995, 0.3035, 0.6952], ["O", 0.7245, 0.3641, 0.8253], ["O", 0.2126, 0.0565, 0.8439], ["Zr", 0.8798, 0.5731, 0.8144], ["O", 0.6763, 0.0306, 0.7881], ["O", 0.5084, 0.511, 0.9608], ["O", 0.9381, 0.6994, 0.9046], ["O", 0.3372, 0.616, 0.7218], ["Dy", 0.0289, 0.2655, 0.76], ["Zr", 0.8036, 0.9999, 0.694], ["Zr", 0.636, 0.3921, 0.862], ["O", 0.3359, 0.2093, 0.6671], ["Dy", 0.3715, 0.5032, 0.7613], ["O", 0.9306, 0.0499, 0.7821], ["Zr", 0.1483, 0.4684, 0.6958], ["Zr", 0.168, 0.1612, 0.6979], ["O", 0.4079, 0.982, 0.8068], ["O", 0.6955, 0.3947, 0.716], ["O", 0.6652, 0.828, 0.6659], ["O", 0.8846, 0.7512, 0.7277], ["O", 0.489, 0.0028, 0.8987], ["O", 0.718, 0.8274, 0.8972]]}, "structure_after_r2scan": {"lattice_angstrom": [[9.567, 5.524, 0.0], [-9.567, 5.524, 0.0], [0.0, 0.0, 44.848]], "sites_fractional": [["Ga", 0.9933, 0.495, 0.6273], ["Ga", 0.165, 0.8365, 0.6263], ["Ga", 0.9981, 0.9999, 0.6281], ["Ga", 0.1636, 0.3315, 0.6266], ["Ga", 0.3277, 0.6609, 0.6264], ["Ga", 0.3312, 0.172, 0.6273], ["Ga", 0.5001, 0.5027, 0.6243], ["Ga", 0.6678, 0.8327, 0.625], ["Ga", 0.4989, 0.0005, 0.6183], ["Ga", 0.6617, 0.3317, 0.6245], ["Ga", 0.8371, 0.6684, 0.6271], ["Ga", 0.8337, 0.1667, 0.6252], ["N", 0.1625, 0.6653, 0.6129], ["N", 0.3341, 0.0056, 0.6116], ["N", 0.1633, 0.1653, 0.612], ["N", 0.3305, 0.4974, 0.611], ["N", 0.4964, 0.8304, 0.6118], ["N", 0.4973, 0.3343, 0.6108], ["N", 0.6697, 0.6681, 0.6113], ["N", 0.8325, 0.9999, 0.6115], ["N", 0.6668, 0.1668, 0.6104], ["N", 0.8305, 0.4981, 0.6117], ["N", 0.9995, 0.8369, 0.6112], ["N", 0.9987, 0.3326, 0.6112], ["Ga", 0.1655, 0.6661, 0.5688], ["Ga", 0.3314, 0.0011, 0.5674], ["Ga", 0.1656, 0.1662, 0.5686], ["Ga", 0.3324, 0.4988, 0.5679], ["Ga", 0.4995, 0.831, 0.5672], ["Ga", 0.4992, 0.3333, 0.5677], ["Ga", 0.668, 0.6666, 0.5679], ["Ga", 0.8344, 0.0002, 0.5681], ["Ga", 0.6686, 0.1684, 0.5667], ["Ga", 0.8338, 0.5007, 0.5683], ["Ga", 0.9993, 0.8342, 0.5683], ["Ga", 0.0006, 0.3338, 0.568], ["N", 0.0, 0.5, 0.5534], ["N", 0.1667, 0.8333, 0.5534], ["N", 0.0, 0.0, 0.5534], ["N", 0.1667, 0.3333, 0.5534], ["N", 0.3333, 0.6667, 0.5534], ["N", 0.3333, 0.1667, 0.5534], ["N", 0.5, 0.5, 0.5534], ["N", 0.6667, 0.8333, 0.5534], ["N", 0.5, 0.0, 0.5534], ["N", 0.6667, 0.3333, 0.5534], ["N", 0.8333, 0.6667, 0.5534], ["N", 0.8333, 0.1667, 0.5534], ["Ga", 0.0, 0.5, 0.5098], ["Ga", 0.1667, 0.8333, 0.5098], ["Ga", 0.0, 0.0, 0.5098], ["Ga", 0.1667, 0.3333, 0.5098], ["Ga", 0.3333, 0.6667, 0.5098], ["Ga", 0.3333, 0.1667, 0.5098], ["Ga", 0.5, 0.5, 0.5098], ["Ga", 0.6667, 0.8333, 0.5098], ["Ga", 0.5, 0.0, 0.5098], ["Ga", 0.6667, 0.3333, 0.5098], ["Ga", 0.8333, 0.6667, 0.5098], ["Ga", 0.8333, 0.1667, 0.5098], ["N", 0.1667, 0.6667, 0.4955], ["N", 0.3333, 1.0, 0.4955], ["N", 0.1667, 0.1667, 0.4955], ["N", 0.3333, 0.5, 0.4955], ["N", 0.5, 0.8333, 0.4955], ["N", 0.5, 0.3333, 0.4955], ["N", 0.6667, 0.6667, 0.4955], ["N", 0.8333, 1.0, 0.4955], ["N", 0.6667, 0.1667, 0.4955], ["N", 0.8333, 0.5, 0.4955], ["N", 0.0, 0.8333, 0.4955], ["N", 1.0, 0.3333, 0.4955], ["Ga", 0.1667, 0.6667, 0.4519], ["Ga", 0.3333, 1.0, 0.4519], ["Ga", 0.1667, 0.1667, 0.4519], ["Ga", 0.3333, 0.5, 0.4519], ["Ga", 0.5, 0.8333, 0.4519], ["Ga", 0.5, 0.3333, 0.4519], ["Ga", 0.6667, 0.6667, 0.4519], ["Ga", 0.8333, 1.0, 0.4519], ["Ga", 0.6667, 0.1667, 0.4519], ["Ga", 0.8333, 0.5, 0.4519], ["Ga", 0.0, 0.8333, 0.4519], ["Ga", 1.0, 0.3333, 0.4519], ["N", 0.0, 0.5, 0.4376], ["N", 0.1667, 0.8333, 0.4376], ["N", 0.0, 0.0, 0.4376], ["N", 0.1667, 0.3333, 0.4376], ["N", 0.3333, 0.6667, 0.4376], ["N", 0.3333, 0.1667, 0.4376], ["N", 0.5, 0.5, 0.4376], ["N", 0.6667, 0.8333, 0.4376], ["N", 0.5, 0.0, 0.4376], ["N", 0.6667, 0.3333, 0.4376], ["N", 0.8333, 0.6667, 0.4376], ["N", 0.8333, 0.1667, 0.4376], ["Ga", 0.0, 0.5, 0.394], ["Ga", 0.1667, 0.8333, 0.394], ["Ga", 0.0, 0.0, 0.394], ["Ga", 0.1667, 0.3333, 0.394], ["Ga", 0.3333, 0.6667, 0.394], ["Ga", 0.3333, 0.1667, 0.394], ["Ga", 0.5, 0.5, 0.394], ["Ga", 0.6667, 0.8333, 0.394], ["Ga", 0.5, 0.0, 0.394], ["Ga", 0.6667, 0.3333, 0.394], ["Ga", 0.8333, 0.6667, 0.394], ["Ga", 0.8333, 0.1667, 0.394], ["N", 0.1667, 0.6667, 0.3797], ["N", 0.3333, 1.0, 0.3797], ["N", 0.1667, 0.1667, 0.3797], ["N", 0.3333, 0.5, 0.3797], ["N", 0.5, 0.8333, 0.3797], ["N", 0.5, 0.3333, 0.3797], ["N", 0.6667, 0.6667, 0.3797], ["N", 0.8333, 1.0, 0.3797], ["N", 0.6667, 0.1667, 0.3797], ["N", 0.8333, 0.5, 0.3797], ["N", 0.0, 0.8333, 0.3797], ["N", 1.0, 0.3333, 0.3797], ["H", 0.3333, 1.0, 0.357], ["H", 0.1667, 0.1667, 0.357], ["H", 0.3333, 0.5, 0.357], ["H", 0.5, 0.8333, 0.357], ["H", 0.6667, 0.6667, 0.357], ["H", 0.6667, 0.1667, 0.357], ["H", 0.8333, 0.5, 0.357], ["H", 0.0, 0.8333, 0.357], ["H", 1.0, 0.3333, 0.357], ["Ga", 0.0129, 0.4911, 0.9994], ["Ga", 0.172, 0.8329, 0.0027], ["Ga", 0.001, 0.0002, 0.0013], ["Ga", 0.1616, 0.3435, 0.0001], ["Ga", 0.3398, 0.6684, 0.9982], ["Ga", 0.3341, 0.1713, 0.9999], ["Ga", 0.5017, 0.5003, 0.0012], ["Ga", 0.6696, 0.8323, 0.9984], ["Ga", 0.5014, 0.0027, 0.9985], ["Ga", 0.6656, 0.3368, 0.9993], ["Ga", 0.8401, 0.6653, 0.9992], ["Ga", 0.8286, 0.1606, 0.0009], ["N", 0.1713, 0.6635, 0.014], ["N", 0.3367, 0.0048, 0.0143], ["N", 0.1656, 0.1733, 0.013], ["N", 0.3346, 0.5017, 0.0142], ["N", 0.5053, 0.8373, 0.0134], ["N", 0.5015, 0.3352, 0.0153], ["N", 0.6729, 0.6674, 0.0136], ["N", 0.8325, 0.9961, 0.0146], ["N", 0.6652, 0.1689, 0.0136], ["N", 0.8425, 0.4979, 0.0124], ["N", 0.0038, 0.8337, 0.0147], ["N", 0.9913, 0.3226, 0.0168], ["Ga", 0.1674, 0.6655, 0.0578], ["Ga", 0.335, 0.0016, 0.0578], ["Ga", 0.1667, 0.1682, 0.0573], ["Ga", 0.3334, 0.5006, 0.0577], ["Ga", 0.501, 0.8343, 0.0571], ["Ga", 0.5003, 0.3336, 0.0581], ["Ga", 0.6679, 0.6675, 0.0574], ["Ga", 0.8326, 0.9992, 0.0579], ["Ga", 0.6661, 0.167, 0.0573], ["Ga", 0.8348, 0.4994, 0.0569], ["Ga", 0.9999, 0.8331, 0.0581], ["Ga", 0.9986, 0.3318, 0.059], ["N", 0.0, 0.5, 0.0722], ["N", 0.1667, 0.8333, 0.0722], ["N", 0.0, 0.0, 0.0722], ["N", 0.1667, 0.3333, 0.0722], ["N", 0.3333, 0.6667, 0.0722], ["N", 0.3333, 0.1667, 0.0722], ["N", 0.5, 0.5, 0.0722], ["N", 0.6667, 0.8333, 0.0722], ["N", 0.5, 0.0, 0.0722], ["N", 0.6667, 0.3333, 0.0722], ["N", 0.8333, 0.6667, 0.0722], ["N", 0.8333, 0.1667, 0.0722], ["Ga", 0.0, 0.5, 0.1158], ["Ga", 0.1667, 0.8333, 0.1158], ["Ga", 0.0, 0.0, 0.1158], ["Ga", 0.1667, 0.3333, 0.1158], ["Ga", 0.3333, 0.6667, 0.1158], ["Ga", 0.3333, 0.1667, 0.1158], ["Ga", 0.5, 0.5, 0.1158], ["Ga", 0.6667, 0.8333, 0.1158], ["Ga", 0.5, 0.0, 0.1158], ["Ga", 0.6667, 0.3333, 0.1158], ["Ga", 0.8333, 0.6667, 0.1158], ["Ga", 0.8333, 0.1667, 0.1158], ["N", 0.1667, 0.6667, 0.1301], ["N", 0.3333, 1.0, 0.1301], ["N", 0.1667, 0.1667, 0.1301], ["N", 0.3333, 0.5, 0.1301], ["N", 0.5, 0.8333, 0.1301], ["N", 0.5, 0.3333, 0.1301], ["N", 0.6667, 0.6667, 0.1301], ["N", 0.8333, 1.0, 0.1301], ["N", 0.6667, 0.1667, 0.1301], ["N", 0.8333, 0.5, 0.1301], ["N", 0.0, 0.8333, 0.1301], ["N", 1.0, 0.3333, 0.1301], ["Ga", 0.1667, 0.6667, 0.1737], ["Ga", 0.3333, 1.0, 0.1737], ["Ga", 0.1667, 0.1667, 0.1737], ["Ga", 0.3333, 0.5, 0.1737], ["Ga", 0.5, 0.8333, 0.1737], ["Ga", 0.5, 0.3333, 0.1737], ["Ga", 0.6667, 0.6667, 0.1737], ["Ga", 0.8333, 1.0, 0.1737], ["Ga", 0.6667, 0.1667, 0.1737], ["Ga", 0.8333, 0.5, 0.1737], ["Ga", 0.0, 0.8333, 0.1737], ["Ga", 1.0, 0.3333, 0.1737], ["N", 0.0, 0.5, 0.188], ["N", 0.1667, 0.8333, 0.188], ["N", 0.0, 0.0, 0.188], ["N", 0.1667, 0.3333, 0.188], ["N", 0.3333, 0.6667, 0.188], ["N", 0.3333, 0.1667, 0.188], ["N", 0.5, 0.5, 0.188], ["N", 0.6667, 0.8333, 0.188], ["N", 0.5, 0.0, 0.188], ["N", 0.6667, 0.3333, 0.188], ["N", 0.8333, 0.6667, 0.188], ["N", 0.8333, 0.1667, 0.188], ["Ga", 0.0, 0.5, 0.2316], ["Ga", 0.1667, 0.8333, 0.2316], ["Ga", 0.0, 0.0, 0.2316], ["Ga", 0.1667, 0.3333, 0.2316], ["Ga", 0.3333, 0.6667, 0.2316], ["Ga", 0.3333, 0.1667, 0.2316], ["Ga", 0.5, 0.5, 0.2316], ["Ga", 0.6667, 0.8333, 0.2316], ["Ga", 0.5, 0.0, 0.2316], ["Ga", 0.6667, 0.3333, 0.2316], ["Ga", 0.8333, 0.6667, 0.2316], ["Ga", 0.8333, 0.1667, 0.2316], ["N", 0.1667, 0.6667, 0.2459], ["N", 0.3333, 1.0, 0.2459], ["N", 0.1667, 0.1667, 0.2459], ["N", 0.3333, 0.5, 0.2459], ["N", 0.5, 0.8333, 0.2459], ["N", 0.5, 0.3333, 0.2459], ["N", 0.6667, 0.6667, 0.2459], ["N", 0.8333, 1.0, 0.2459], ["N", 0.6667, 0.1667, 0.2459], ["N", 0.8333, 0.5, 0.2459], ["N", 0.0, 0.8333, 0.2459], ["N", 1.0, 0.3333, 0.2459], ["H", 0.3333, 1.0, 0.2687], ["H", 0.1667, 0.1667, 0.2687], ["H", 0.3333, 0.5, 0.2687], ["H", 0.5, 0.8333, 0.2687], ["H", 0.6667, 0.6667, 0.2687], ["H", 0.6667, 0.1667, 0.2687], ["H", 0.8333, 0.5, 0.2687], ["H", 0.0, 0.8333, 0.2687], ["H", 1.0, 0.3333, 0.2687], ["Zr", 0.439, 0.3379, 0.93], ["Zr", 0.5489, 0.6323, 0.8256], ["O", 0.9504, 0.275, 0.8109], ["O", 0.096, 0.6643, 0.7144], ["Zr", 0.041, 0.8472, 0.9364], ["O", 0.5166, 0.5206, 0.6654], ["O", 0.4618, 0.4264, 0.8402], ["O", 0.8391, 0.5191, 0.7756], ["Zr", 0.1384, 0.4433, 0.9214], ["Zr", 0.5024, 0.6738, 0.6937], ["Zr", 0.0563, 0.6395, 0.876], ["O", 0.1457, 0.9927, 0.7215], ["O", 0.3231, 0.5698, 0.8154], ["Dy", 0.7165, 0.5723, 0.7484], ["Zr", 0.3538, 0.1, 0.7538], ["O", 0.0371, 0.2226, 0.9146], ["O", 0.4871, 0.7752, 0.8452], ["O", 0.1804, 0.7543, 0.7903], ["Zr", 0.516, 0.3671, 0.6921], ["O", 0.4466, 0.2491, 0.79], ["O", 0.3728, 0.2418, 0.7234], ["O", 0.8724, 0.6655, 0.9585], ["O", 0.8296, 0.4888, 0.8771], ["O", 0.3811, 0.701, 0.9581], ["Zr", 0.0273, 0.787, 0.6952], ["O", 0.18, 0.2969, 0.849], ["O", 0.6625, 0.0741, 0.844], ["O", 0.8596, 0.3739, 0.9287], ["O", 0.9741, 0.4545, 0.6678], ["O", 0.7446, 0.0796, 0.9055], ["O", 0.6106, 0.5329, 0.9083], ["O", 0.5739, 0.5975, 0.7841], ["Zr", 0.5795, 0.1676, 0.808], ["O", 0.962, 0.3628, 0.7206], ["O", 0.5928, 0.2957, 0.905], ["O", 0.5579, 0.1518, 0.7599], ["O", 0.9633, 0.0911, 0.7228], ["O", 0.939, 0.0374, 0.8539], ["O", 0.1011, 0.4695, 0.875], ["Zr", 0.8212, 0.0603, 0.8187], ["O", 0.7104, 0.115, 0.7174], ["Zr", 0.1398, 0.8842, 0.8158], ["Zr", 0.8458, 0.0055, 0.9315], ["Zr", 0.305, 0.2473, 0.8181], ["O", 0.7275, 0.8424, 0.8329], ["O", 0.4268, 0.7713, 0.7729], ["O", 0.3047, 0.19, 0.8966], ["Zr", 0.8506, 0.8246, 0.8653], ["O", 0.188, 0.8342, 0.962], ["O", 0.3291, 0.6346, 0.6669], ["O", 0.6355, 0.3046, 0.665], ["Zr", 0.5319, 0.6643, 0.9291], ["O", 0.993, 0.7696, 0.8501], ["O", 0.8751, 0.6787, 0.6666], ["Zr", 0.2213, 0.7011, 0.7497], ["O", 0.9822, 0.9562, 0.9035], ["O", 0.2194, 0.3125, 0.7876], ["O", 0.8057, 0.131, 0.9602], ["O", 0.9484, 0.7878, 0.7955], ["Zr", 0.5987, 0.9252, 0.8769], ["O", 0.1936, 0.3424, 0.7238], ["Dy", 0.9826, 0.9356, 0.7578], ["Zr", 0.3427, 0.8361, 0.9309], ["O", 0.334, 0.2, 0.9599], ["O", 0.9854, 0.9776, 0.9601], ["O", 0.7182, 0.615, 0.8444], ["O", 0.6238, 0.8516, 0.7211], ["O", 0.9885, 0.0168, 0.6695], ["O", 0.8066, 0.1551, 0.6659], ["O", 0.4513, 0.7641, 0.9051], ["Zr", 0.6729, 0.1842, 0.9312], ["O", 0.5037, 0.0144, 0.9566], ["O", 0.1148, 0.4387, 0.9678], ["O", 0.1773, 0.8735, 0.6653], ["O", 0.0337, 0.5632, 0.8311], ["O", 0.5219, 0.534, 0.7213], ["O", 0.1534, 0.5081, 0.7667], ["Zr", 0.1217, 0.4305, 0.8301], ["O", 0.1876, 0.0379, 0.7838], ["O", 0.6415, 0.3423, 0.9583], ["O", 0.1602, 0.643, 0.9162], ["O", 0.3268, 0.4566, 0.9185], ["Zr", 0.1113, 0.156, 0.8818], ["O", 0.6835, 0.8294, 0.9561], ["Zr", 0.3373, 0.0372, 0.875], ["O", 0.4813, 0.1948, 0.8485], ["Zr", 0.3611, 0.7879, 0.815], ["O", 0.3601, 0.9229, 0.7387], ["O", 0.248, 0.8265, 0.8522], ["O", 0.1495, 0.3273, 0.6679], ["Zr", 0.5631, 0.9712, 0.7494], ["O", 0.2134, 0.9051, 0.9083], ["Zr", 0.7858, 0.5061, 0.9238], ["Zr", 0.7925, 0.3098, 0.6957], ["O", 0.7079, 0.3716, 0.8246], ["O", 0.1994, 0.0591, 0.8449], ["Zr", 0.8672, 0.5772, 0.8157], ["O", 0.6596, 0.0361, 0.7892], ["O", 0.5046, 0.5111, 0.9606], ["O", 0.9389, 0.6996, 0.9054], ["O", 0.328, 0.6238, 0.7216], ["Dy", 0.0172, 0.2719, 0.7601], ["Zr", 0.7951, 0.0047, 0.6948], ["Zr", 0.6214, 0.3999, 0.8623], ["O", 0.3319, 0.2141, 0.6674], ["Dy", 0.3583, 0.5085, 0.7613], ["O", 0.9075, 0.0524, 0.7811], ["Zr", 0.1422, 0.4722, 0.6959], ["Zr", 0.1623, 0.1685, 0.6985], ["O", 0.3906, 0.9855, 0.8083], ["O", 0.6905, 0.4046, 0.7164], ["O", 0.6601, 0.8328, 0.6661], ["O", 0.8716, 0.7611, 0.7274], ["O", 0.4815, 0.0044, 0.8976], ["O", 0.7082, 0.8264, 0.8976]]}, "definitions": "The barrier for holes is the channel's valence edge less the insulator's, and that for electrons is the insulator's conduction edge less the channel's. By our own rule, the glass's valence edge passes over one filled level for every 20 anions, which in oxides usually puts it 0.2 to 0.7 eV under the highest, and with nitrogen can put it further. Its conduction edge passes over up to as many empty levels that are spread over fewer than ten atoms.", "run_times": ["r²SCAN and HSE06 on the channel's crystal in our DFT code (4 atoms): 11 s on 16 vCPUs (Intel Xeon).", "melt, quench and vibrations of the glass with PET-MAD, 6 runs (103 atoms): 957 to 1,817 s each on 4 vCPUs (AMD EPYC, Intel Xeon).", "r²SCAN relaxation of the glass in our DFT code, 6 runs (103 atoms): 109 to 394 s each on 16 vCPUs (AMD EPYC, Intel Xeon).", "levels of the glass in our DFT code, once with HSE06 and twice with dielectric-dependent PBE0, 6 runs (103 atoms): 258 to 409 s each on 16 vCPUs (AMD EPYC, Intel Xeon).", "melt and quench of the insulator on the channel with PET-MAD, 10 runs (283 atoms): 874 to 2,782 s each on 16 vCPUs (AMD EPYC, Intel Xeon).", "r²SCAN relaxation of the stack in our DFT code, 10 runs (373 atoms): 318 to 993 s each on 16 vCPUs (AMD EPYC, Intel Xeon)."]}